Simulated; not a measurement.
{"molecule": "RhCp(C2H4)(CO)", "what": "The cross section and rate for the ionisation of carbonyl(cyclopentadienyl)(ethylene)rhodium by electrons, with its polarisability, in the gas", "formula": "C8H9ORh", "ligands": {"Cp": "cyclopentadienyl", "C2H4": "ethylene", "CO": "carbonyl"}, "about": "Each species is calculated as one molecule in vacuum, in its lowest form found. Molecules are chosen to fill series, and some have never been made.", "series": ["The ions of MCp(C2H4)(CO), in the gas", "The ions of RhCp(CO)L (L neutral), in the gas"], "method": {"structure": "The lowest form found of the neutral, a singlet, from starts that the learned potential OrbMol-v2 proposed. It was relaxed in ωB97X-D3(BJ), in PySCF.", "cross_section": "The binary-encounter-Bethe (BEB) model of Kim and Rudd (Phys. Rev. A 50, 3954), a formula with no fitted constant, on the binding and kinetic energies of Hartree–Fock orbitals from PySCF 2.15.1. Those are in def2-TZVP. The level with the largest share (96%) of the orbital that ωB97X-D3(BJ)'s ion lacks is moved to ωB97M-V's vertical ionisation energy, as is any that lies above that, and the others keep Hartree–Fock's energies, which are often too deep. The rates depend strongly on those levels, so they're rougher than the peak. It's the total over all the ions that a collision gives, but leaves out excitation followed by autoionisation. Orbitals of like energies are listed together. Atoms beyond Ne have that basis uncontracted, and SBKJC core potentials, after Huo and Kim (Chem. Phys. Lett. 319, 576). Ionisation from those cores is left out.", "on_G₀W₀'s_levels": "The same sum, on ωB97X-D3(BJ)'s orbitals in that basis, with their binding energies from PySCF's G₀W₀ (density-fitted, by analytic continuation), and with no level moved. Each estimates a band of the photoelectron spectrum, without spin–orbit coupling, though beyond about 20 eV a real band often breaks up into satellites. Levels that DFT puts deeper than 40 eV only keep DFT's energies, and are marked so. A level's make-up is Löwdin's, in the free atoms' orbitals.", "dipole_and_polarisability": "ωB97M-V without its VV10 term, in PySCF, with all electrons in x2c-TZVPPall and diffuse functions. The polarisability is the electronic part alone, from the dipole in small static fields."}, "checks_against_measurements": ["On 1 measured peak cross section of a transition metal's compound, BEB on Hartree–Fock's levels is off by 0.30 Å² (2.0%), but that is too few to judge. BEB on G₀W₀'s levels is off by 9.7%.", "The rates, and the cross sections away from the peak, aren't checked.", "On 23 measured first photoelectron bands of transition metals' compounds (mostly closed shells), G₀W₀ is off by a mean of 0.25 eV (2.6%) and at most 0.7 eV, which passes the limit of 5% that was set beforehand. Their deeper levels aren't checked.", "On 16 measured polarisabilities (of hydrides, halides, three metallocenes and OsO4), ωB97M-V is off by a mean of 0.31 Å³ (3.6%), which passes the limit of 6% that was set beforehand, as do its trends. It had no case like this one, so this counts as unchecked."], "vertical_ionisation_energy_eV": {"ωB97M-V": 7.51, "PBE0-D3(BJ)": 7.46, "r²SCAN-D4": 7.45, "B2GP-PLYP-D3(BJ)": 7.54}, "Hartree–Fock_orbitals_[binding_eV,kinetic_eV,electrons]": [[7.6, 38.2, 2, "moved to the ionisation energy"], [9.4, 32.7, 2], [10.4, 64.5, 2], [11.0, 66.0, 2], [11.4, 50.9, 4], [11.8, 59.3, 2], [13.8, 29.9, 2], [14.6, 35.4, 6], [15.2, 34.1, 2], [15.6, 34.5, 2], [16.1, 33.7, 2], [16.7, 43.4, 2], [17.2, 52.4, 2], [17.4, 40.9, 2], [18.0, 45.0, 2], [19.6, 27.2, 2], [20.4, 35.9, 4], [21.6, 67.4, 2], [21.8, 33.8, 2], [26.4, 41.3, 4], [27.9, 38.6, 2], [32.1, 38.2, 2], [40.5, 77.3, 2], [64.5, 64.8, 6], [101.9, 43.3, 2], [306.4, 436.0, 16], [561.6, 794.4, 2]], "BEB_cross_section_Å²": {"8 eV": 0.111, "10 eV": 0.668, "12 eV": 1.67, "15 eV": 3.77, "20 eV": 8.21, "30 eV": 15.4, "50 eV": 21.7, "70 eV": 23.3, "100 eV": 23.0, "200 eV": 18.7, "500 eV": 11.2, "1000 eV": 6.86}, "its_peak": {"eV": 79, "Å²": 23.4}, "BEB_rate_coefficient_for_Maxwellian_electrons_m³_per_s": {"kT = 2 eV": {"value": 9.5e-16, "with_the_methods'_highest_and_lowest_ionisation_energies": [9.4e-16, 9.7e-16]}, "kT = 3 eV": {"value": 5.9e-15, "with_the_methods'_highest_and_lowest_ionisation_energies": [5.9e-15, 6e-15]}, "kT = 5 eV": {"value": 3.3e-14, "with_the_methods'_highest_and_lowest_ionisation_energies": [3.3e-14, 3.3e-14]}, "kT = 10 eV": {"value": 1.6e-13, "with_the_methods'_highest_and_lowest_ionisation_energies": [1.6e-13, 1.6e-13]}}, "on_G₀W₀'s_levels": {"G₀W₀_levels_[binding_eV,kinetic_eV,electrons,make-up]": [[7.5, 43.5, 2, "71% C 2p, 21% Rh 4d"], [8.2, 66.4, 2, "78% Rh 4d"], [9.2, 66.1, 2, "79% Rh 4d"], [9.3, 35.5, 2, "84% C 2p"], [9.4, 67.2, 2, "73% Rh 4d"], [10.4, 50.1, 2, "48% C 2p, 46% Rh 4d"], [10.9, 40.1, 2, "73% C 2p"], [12.7, 30.4, 2, "50% C 2p, 43% H 1s"], [13.4, 37.0, 6, "75% C 2p"], [13.7, 33.2, 2, "76% C 2p"], [14.2, 35.6, 2, "66% C 2p, 26% H 1s"], [14.5, 34.0, 2, "63% C 2p, 21% H 1s"], [15.0, 45.5, 2, "45% O 2p, 41% C 2p"], [15.2, 52.4, 2, "62% O 2p, 31% C 2p"], [15.4, 47.8, 2, "35% C 2p, 27% O 2p"], [15.9, 39.1, 2, "48% C 2p, 20% O 2p"], [17.8, 27.8, 2, "53% C 2p, 28% H 1s"], [18.2, 37.6, 4, "47% C 2p, 26% C 2s"], [18.4, 63.1, 2, "36% O 2p, 26% C 2s"], [19.2, 34.8, 2, "36% C 2s, 35% H 1s"], [22.7, 42.2, 4, "55% C 2s, 29% C 2p"], [23.9, 39.5, 2, "62% C 2s, 21% H 1s"], [27.2, 38.8, 2, "62% C 2s, 25% C 2p"], [34.1, 78.4, 2, "58% O 2s"], [56.5, 65.4, 4, "98% Rh 4p", "DFT's"], [57.3, 64.9, 2, "97% Rh 4p", "DFT's"], [90.2, 43.9, 2, "95% Rh 4s", "DFT's"], [280.4, 435.5, 16, "99% C 1s", "DFT's"], [524.7, 793.7, 2, "100% O 1s", "DFT's"]], "BEB_cross_section_Å²": {"8 eV": 0.111, "10 eV": 1.02, "12 eV": 2.62, "15 eV": 5.51, "20 eV": 11.2, "30 eV": 19.6, "50 eV": 26.3, "70 eV": 27.8, "100 eV": 27.1, "200 eV": 21.7, "500 eV": 12.9, "1000 eV": 7.84}, "its_peak": {"eV": 74, "Å²": 27.8}, "BEB_rate_coefficient_for_Maxwellian_electrons_m³_per_s": {"kT = 2 eV": 1.4e-15, "kT = 3 eV": 8.4e-15, "kT = 5 eV": 4.5e-14, "kT = 10 eV": 2.1e-13}, "agreement": "Its first level, at 7.47 eV, is 1% below ωB97M-V's vertical ionisation energy without its spin–orbit shift. Its peak is 19% above that on Hartree–Fock's levels, and its rate at kT = 3 eV is 43% above theirs."}, "in_ωB97M-V": {"dipole_moment_D": 1.73, "mean_polarisability_Å³": 18.7}, "atoms_in_ωB97X-D3(BJ)_Å": "Rh 0.000 0.000 0.000; C 1.002 -1.971 -0.484; C 2.008 -1.016 -0.064; C 1.757 -0.670 1.283; C 0.550 -1.339 1.676; C 0.132 -2.198 0.603; H 0.950 -2.449 -1.462; H 2.838 -0.664 -0.675; H 2.342 0.015 1.895; H 0.083 -1.280 2.659; H -0.730 -2.864 0.613; C -1.928 0.604 0.610; C -0.966 1.536 1.077; H -2.598 0.869 -0.213; H -2.337 -0.144 1.297; H -0.638 1.503 2.121; H -0.888 2.525 0.615; C -0.154 0.956 -1.574; O -0.262 1.561 -2.541", "run_times": ["ωB97X-D3(BJ) relaxations of a neutral species, with its vibrations, and its single points in four functionals and with spin–orbit coupling, and its ions at that structure, its Hartree–Fock orbitals and its dipole in small fields, in PySCF (19 atoms): 1,148 s on 16 vCPUs (AMD EPYC).", "ωB97X-D3(BJ) single points of a neutral and its cation, with the neutral's Hartree–Fock orbitals and G0W0 levels, in PySCF (19 atoms): 260 s on 16 vCPUs (AMD EPYC)."]}